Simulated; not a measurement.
{"material": "amorphous SiO₂/largely crystalline HfO₂ with an oxide layer of 75% Sn and 25% Tm", "family": "dipole layers between amorphous silica and largely crystalline hafnia", "design": {"dopant": "Sn", "codopant": "Tm", "share": 25}, "added_cations_1e14_per_cm2": {"Sn": 5.44, "Tm": 1.81}, "method": "Learned potentials made this structure. NEP89 quenched the two films, and PET-MAD relaxed them, and then, with every mass set to 25 u, melted the middle of the stack at 5000 K, held it at 3200 K for 4.5 ps, cooled it to 1400 K in 9 ps and then to 100 K, and relaxed it. r²SCAN in our DFT code at 500 eV (PAW, Γ point, dipole correction) then relaxed it for up to 12 steps, towards 0.12 eV/Å. Atoms tagged 0 stayed where the potentials put them, and those tagged 2 moved as one body. The undoped stacks' and crystalline oxides' values were calculated beforehand in our DFT code, with the same PAW files. A threshold shift is the vacuum step of a blank, which is the same stack with a layer of HfO₂, less this stack's. The learned potential is poor for open 4f shells, so it melted Lu in place of Tm, and only the DFT relaxation tells the two apart. There Tm is trivalent, with its 4f electrons held in the core, so their levels are left out of the gap.", "check_against_measurements": "This method missed its check: for six elements, differences between mean shifts were 0.32 V off, where 0.25 was allowed and predicting no change gives 0.44. That supports a large change's direction, and not its size. The other quantities are unchecked. No measured shift was compared for Sn. No measured shift was compared for Tm.", "limits": "There is no silicon channel, gate metal or fixed charge, and the layer was put at the interface by hand. The potentials have no explicit long-range electrostatics. PET-MAD's energies favour large dipoles more than r²SCAN's do, so it probably exaggerates differences between layers. The slab's free faces can set its gap. The melt's height is fixed by an assumed volume for each oxide, which the added thickness mostly repeats.", "note": "This is one small glass. Its step scatters from glass to glass by 0.6 to 1.2 V, depending on the layer, so only the mean of many is a prediction. A state's shares are as our DFT code divides it among the atoms, and another division would give other shares.", "caution": "Some of these results are doubtful; see the notes after them.", "zero_of_the_shifts": "The blank only adds HfO₂ to HfO₂, which should shift nothing, yet its vacuum step lies 0.26 ± 0.05 V from that of the stack with no layer, for an unknown cause. So the zero of these shifts is unsure by about that much, and those from the blank were mostly more negative than the measured ones. This layer's mean shift is negative from the blank and positive from the stack with no layer, so the calculation doesn't show which way it moves a threshold.", "threshold_shift_of_all_cells_V": {"mean": -0.07, "standard_error": 0.075, "cells": 117, "mean_from_the_stack_with_no_layer": 0.19}, "left_out_of_the_mean_because": "the gap was under 0.2 eV", "r2SCAN": {"vacuum_step_hafnia_less_silica_eV": -0.063, "slab_gap_eV": 0.016, "highest_filled_state_shares": {"Si": 0.02, "O": 0.56, "Hf": 0.01, "Sn": 0.41, "Tm": 0.0}, "lowest_empty_state_shares": {"Si": 0.0, "O": 0.9, "Hf": 0.04, "Sn": 0.06, "Tm": 0.0}, "threshold_shift_V": -0.898, "largest_force_left_eV_per_angstrom": 0.073, "dopants": {"Sn": {"effective_coordination_number": 4.7, "oxygen_bond_angstrom": 2.031, "share_of_its_oxygens_on_Si": 0.41, "share_of_its_oxygens_on_Hf": 0.63}, "Tm": {"effective_coordination_number": 6.01, "oxygen_bond_angstrom": 2.266, "share_of_its_oxygens_on_Si": 0.27, "share_of_its_oxygens_on_Hf": 0.91}}, "Si_O_Si_bridges": 41, "oxygens_on_one_Si": 14, "O_O_bonds": 0}, "structure_from_the_learned_potentials": {"cell_angstrom": [10.5, 10.5, 29.0], "elements": "Si O Si O O Si Si O Si O O O O Si O Si O O O O Si O Si O O Si Si Si O O O O Si O O Si O O O Si O O O Si O Si O O O O O O O Si Si O O O O O O O Si Si Si O Si O O Si O O Hf Hf Hf Hf Hf O O O Hf Hf O Hf Hf O O O O O O Hf O O O O O O Hf Hf O Hf O O O O O O Hf O O O Hf O Hf O Hf Hf O O O O O Hf O Hf O O O O O Hf Hf O Hf Hf O O O O O O O O O Sn Sn O O O O O O Sn Tm Tm O Sn O Sn O O O O O O Sn", "tags": "11110010100100000000010111100001010100101010001010110011000111111111001122212222211122112112121211111212111212122212112122121212122112212111212211111111111111111111111", "positions_angstrom": [[7.874, 5.159, 8.759], [9.754, 4.527, 11.872], [1.138, 1.325, 11.396], [10.227, 0.707, 11.908], [0.617, 8.298, 5.627], [5.634, 7.336, 8.308], [7.683, 4.936, 14.455], [6.863, 6.361, 8.757], [9.067, 10.303, 11.183], [8.092, 10.269, 7.703], [0.619, 5.64, 5.763], [4.942, 7.594, 9.714], [3.835, 1.949, 5.137], [0.667, 4.243, 6.593], [4.625, 6.351, 7.482], [8.202, 0.136, 6.109], [4.425, 3.103, 7.378], [7.179, 9.641, 5.297], [0.771, 4.534, 8.191], [8.822, 2.155, 8.337], [4.677, 1.736, 8.216], [7.359, 4.445, 12.934], [8.435, 2.931, 6.97], [1.81, 8.909, 9.942], [6.706, 4.274, 15.592], [1.584, 7.711, 11.01], [4.051, 0.768, 11.056], [1.352, 7.004, 6.223], [7.817, 1.752, 5.986], [5.42, 7.312, 5.135], [9.778, 3.491, 6.27], [1.074, 0.975, 9.782], [3.579, 0.453, 5.78], [8.163, 6.72, 11.913], [2.006, 3.444, 6.16], [4.596, 8.238, 11.126], [9.753, 10.49, 5.628], [1.272, 7.04, 7.856], [3.126, 7.587, 11.641], [5.799, 8.831, 5.702], [4.515, 9.779, 10.709], [2.869, 7.014, 5.674], [5.116, 1.297, 12.115], [7.788, 0.97, 8.752], [6.238, 1.427, 8.54], [0.658, 9.84, 6.125], [7.762, 4.543, 10.25], [2.009, 0.063, 5.57], [9.314, 5.947, 8.616], [0.725, 9.852, 7.734], [7.988, 0.657, 10.308], [9.832, 9.453, 10.006], [3.978, 0.544, 7.358], [3.627, 3.347, 5.982], [0.712, 8.33, 13.881], [1.278, 2.789, 12.044], [5.976, 8.555, 7.294], [4.214, 4.76, 5.384], [7.401, 4.099, 7.494], [0.658, 8.011, 12.26], [1.247, 9.839, 14.018], [3.974, 1.692, 9.704], [8.263, 5.1, 11.727], [0.427, 5.998, 8.795], [5.032, 2.376, 13.331], [1.729, 5.014, 13.405], [0.729, 9.944, 9.321], [9.718, 8.048, 14.39], [4.566, 9.791, 5.219], [4.319, 6.324, 5.879], [3.833, 2.056, 14.446], [0.988, 6.393, 10.26], [6.861, 4.391, 22.333], [9.449, 2.637, 23.432], [4.198, 9.64, 23.424], [5.443, 5.819, 16.085], [9.451, 9.637, 23.429], [8.302, 0.891, 23.857], [5.452, 6.138, 21.848], [2.731, 6.14, 22.044], [1.615, 4.39, 22.335], [5.096, 6.02, 19.81], [4.017, 4.46, 16.47], [0.141, 2.825, 19.714], [9.448, 6.136, 23.431], [5.492, 4.393, 23.808], [9.562, 1.047, 19.381], [1.334, 2.549, 18.057], [0.242, 7.892, 23.798], [6.671, 9.169, 17.717], [1.522, 0.993, 16.214], [1.615, 7.891, 22.328], [6.138, 6.17, 17.967], [8.301, 4.39, 23.859], [9.252, 4.9, 14.711], [0.242, 4.386, 23.805], [6.644, 3.152, 18.055], [1.548, 0.939, 20.159], [0.268, 9.754, 19.688], [10.48, 2.316, 16.423], [3.85, 0.12, 16.522], [6.864, 7.885, 22.329], [8.871, 6.227, 18.236], [2.728, 2.642, 22.048], [6.766, 1.079, 19.967], [4.202, 9.634, 14.192], [8.918, 9.195, 18.92], [0.204, 2.632, 21.849], [5.443, 2.753, 19.708], [7.982, 6.136, 22.038], [4.181, 4.288, 19.774], [5.449, 2.648, 21.848], [6.865, 0.89, 22.33], [2.728, 9.641, 22.036], [2.475, 0.921, 18.081], [5.491, 0.892, 23.796], [7.879, 0.449, 18.355], [2.307, 5.273, 15.508], [8.302, 7.883, 23.857], [1.439, 4.462, 20.155], [7.977, 2.642, 22.043], [3.052, 7.894, 23.855], [4.085, 5.836, 14.434], [4.199, 2.642, 23.434], [1.036, 7.871, 20.145], [1.612, 0.89, 22.33], [9.077, 0.836, 16.65], [3.051, 0.889, 23.855], [3.468, 6.914, 19.254], [0.2, 9.641, 21.844], [5.492, 7.891, 23.8], [2.743, 0.406, 14.788], [5.576, 9.609, 16.066], [3.051, 4.394, 23.865], [4.2, 6.141, 23.434], [1.675, 6.212, 19.167], [5.451, 9.636, 21.841], [1.506, 9.711, 18.211], [4.28, 1.865, 18.346], [6.652, 4.494, 20.206], [0.207, 6.136, 21.851], [1.142, 3.665, 15.387], [0.242, 0.885, 23.803], [7.974, 9.638, 22.047], [1.949, 7.426, 14.562], [3.936, 7.709, 13.939], [8.088, 4.454, 18.702], [6.583, 7.581, 20.229], [9.233, 4.074, 20.233], [1.602, 5.992, 17.202], [5.434, 7.861, 12.456], [2.593, 0.662, 11.821], [9.509, 3.39, 17.781], [0.069, 3.833, 13.548], [8.019, 0.854, 14.765], [5.306, 2.558, 16.401], [7.082, 9.353, 14.707], [2.89, 4.423, 11.768], [8.27, 9.632, 12.381], [7.919, 7.966, 13.468], [6.588, 0.855, 16.552], [7.081, 6.487, 14.661], [4.828, 7.744, 15.912], [4.604, 3.766, 12.687], [6.334, 2.091, 14.248], [9.697, 2.196, 14.421], [7.633, 7.679, 18.605]]}, "structure_after_r2SCAN": {"cell_angstrom": [10.5, 10.5, 29.0], "elements": "Si O Si O O Si Si O Si O O O O Si O Si O O O O Si O Si O O Si Si Si O O O O Si O O Si O O O Si O O O Si O Si O O O O O O O Si Si O O O O O O O Si Si Si O Si O O Si O O Hf Hf Hf Hf Hf O O O Hf Hf O Hf Hf O O O O O O Hf O O O O O O Hf Hf O Hf O O O O O O Hf O O O Hf O Hf O Hf Hf O O O O O Hf O Hf O O O O O Hf Hf O Hf Hf O O O O O O O O O Sn Sn O O O O O O Sn Tm Tm O Sn O Sn O O O O O O Sn", "tags": "11110010100100000000010111100001010100101010001010110011000111111111001122212222211122112112121211111212111212122212112122121212122112212111212211111111111111111111111", "positions_angstrom": [[7.871, 5.16, 8.744], [9.73, 4.59, 11.804], [1.16, 1.414, 11.306], [10.234, 0.867, 11.838], [0.617, 8.298, 5.627], [5.634, 7.336, 8.308], [7.66, 4.99, 14.403], [6.863, 6.361, 8.757], [9.09, 10.391, 11.188], [8.092, 10.269, 7.703], [0.619, 5.64, 5.763], [4.936, 7.6, 9.706], [3.835, 1.949, 5.137], [0.667, 4.243, 6.593], [4.625, 6.351, 7.482], [8.202, 0.136, 6.109], [4.425, 3.103, 7.378], [7.179, 9.641, 5.297], [0.771, 4.534, 8.191], [8.822, 2.155, 8.337], [4.677, 1.736, 8.216], [7.338, 4.496, 12.884], [8.435, 2.931, 6.97], [1.799, 8.9, 9.937], [6.684, 4.307, 15.522], [1.583, 7.7, 10.999], [4.027, 0.775, 11.021], [1.352, 7.004, 6.223], [7.817, 1.752, 5.986], [5.42, 7.312, 5.135], [9.778, 3.491, 6.27], [1.124, 0.991, 9.721], [3.579, 0.453, 5.78], [8.131, 6.776, 11.848], [2.006, 3.444, 6.16], [4.588, 8.244, 11.11], [9.753, 10.49, 5.628], [1.272, 7.04, 7.856], [3.125, 7.568, 11.63], [5.799, 8.831, 5.702], [4.441, 9.776, 10.684], [2.869, 7.014, 5.674], [5.126, 1.308, 12.039], [7.788, 0.97, 8.752], [6.238, 1.427, 8.54], [0.658, 9.84, 6.125], [7.733, 4.54, 10.228], [2.009, 0.063, 5.57], [9.316, 5.951, 8.628], [0.725, 9.852, 7.734], [7.961, 0.667, 10.314], [9.846, 9.514, 10.03], [3.978, 0.544, 7.358], [3.627, 3.347, 5.982], [0.681, 8.342, 13.847], [1.32, 2.913, 11.883], [5.976, 8.555, 7.294], [4.214, 4.76, 5.384], [7.401, 4.099, 7.494], [0.636, 7.992, 12.232], [1.21, 9.856, 13.939], [3.945, 1.708, 9.686], [8.23, 5.153, 11.674], [0.43, 5.994, 8.791], [5.017, 2.422, 13.211], [1.702, 5.087, 13.299], [0.741, 9.956, 9.314], [9.687, 8.058, 14.361], [4.566, 9.791, 5.219], [4.319, 6.324, 5.879], [3.77, 2.151, 14.269], [1.037, 6.356, 10.253], [6.866, 4.416, 22.216], [9.453, 2.662, 23.314], [4.203, 9.665, 23.307], [5.428, 5.858, 16.002], [9.455, 9.662, 23.312], [8.306, 0.916, 23.74], [5.457, 6.163, 21.731], [2.735, 6.164, 21.927], [1.619, 4.416, 22.218], [5.125, 6.098, 19.705], [3.991, 4.513, 16.39], [0.122, 2.788, 19.599], [9.452, 6.161, 23.314], [5.497, 4.418, 23.691], [9.536, 1.058, 19.275], [1.309, 2.568, 17.945], [0.246, 7.917, 23.68], [6.665, 9.187, 17.615], [1.509, 1.048, 16.077], [1.619, 7.916, 22.211], [6.168, 6.189, 17.861], [8.305, 4.416, 23.742], [9.232, 4.973, 14.651], [0.246, 4.411, 23.688], [6.615, 3.167, 17.939], [1.529, 0.977, 20.028], [0.274, 9.77, 19.573], [10.465, 2.346, 16.308], [3.869, 0.282, 16.362], [6.868, 7.91, 22.212], [8.88, 6.236, 18.093], [2.732, 2.667, 21.93], [6.758, 1.095, 19.819], [4.147, 9.666, 14.1], [8.941, 9.215, 18.756], [0.208, 2.658, 21.732], [5.46, 2.725, 19.6], [7.987, 6.161, 21.92], [4.202, 4.337, 19.724], [5.453, 2.673, 21.731], [6.869, 0.915, 22.212], [2.732, 9.666, 21.919], [2.46, 0.943, 17.95], [5.495, 0.917, 23.679], [7.88, 0.461, 18.203], [2.294, 5.33, 15.459], [8.306, 7.908, 23.74], [1.412, 4.471, 20.018], [7.982, 2.667, 21.926], [3.056, 7.919, 23.738], [4.066, 5.855, 14.324], [4.203, 2.667, 23.317], [1.046, 7.902, 20.029], [1.617, 0.915, 22.213], [9.077, 0.859, 16.502], [3.056, 0.914, 23.738], [3.494, 6.956, 19.131], [0.205, 9.666, 21.727], [5.497, 7.916, 23.683], [2.71, 0.473, 14.64], [5.548, 9.648, 15.992], [3.055, 4.418, 23.748], [4.204, 6.166, 23.316], [1.694, 6.264, 19.08], [5.455, 9.661, 21.724], [1.512, 9.727, 18.088], [4.245, 1.905, 18.277], [6.65, 4.497, 20.081], [0.212, 6.16, 21.734], [1.116, 3.741, 15.279], [0.246, 0.91, 23.686], [7.979, 9.662, 21.93], [1.923, 7.448, 14.53], [3.908, 7.742, 13.893], [8.065, 4.483, 18.545], [6.617, 7.608, 20.097], [9.216, 4.134, 20.125], [1.58, 6.038, 17.135], [5.44, 7.901, 12.435], [2.579, 0.73, 11.819], [9.487, 3.39, 17.694], [0.022, 3.914, 13.473], [8.003, 0.87, 14.616], [5.256, 2.567, 16.294], [7.016, 9.377, 14.624], [2.861, 4.446, 11.77], [8.361, 9.744, 12.45], [7.895, 8.007, 13.414], [6.58, 0.88, 16.432], [7.055, 6.535, 14.605], [4.778, 7.776, 15.843], [4.626, 3.815, 12.501], [6.296, 2.149, 14.152], [9.681, 2.262, 14.302], [7.666, 7.699, 18.47]]}, "notes_on_the_results": {"known_limit": "Where our DFT code holds a lanthanide's 4f shell in the core, it uses pslibrary's PAW files with an added f projector. That projector was set by agreement with VASP, so a repeat in VASP isn't wholly independent. "}, "run_times": ["melt and quench of 2 cells with the learned potential PET-MAD, 64 runs (167 atoms): 2,134 to 5,450 s each on 4 vCPUs (AMD EPYC, Intel Xeon).", "r²SCAN relaxation in our DFT code, 127 runs (167 atoms): 148 to 1,973 s each on 16 vCPUs (AMD EPYC, Intel Xeon).", "HSE06 single point in our DFT code, 4 runs (167 atoms): 492 to 807 s each on 16 vCPUs (AMD EPYC)."]}